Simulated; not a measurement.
{"formula": "MgFePt6", "space_group": "P4/mmm", "property": "band gap", "method": {"name": "HSE06, without phonons or spin–orbit coupling", "program": "dft", "known_error": "In our tests HSE06 closed several narrow gaps, of up to 0.3 eV, and an optical one of 0.75 eV. A zero can also be false where the real crystal has a lower symmetry."}, "notes": ["The remaining notes are on the crystal's structure and ground state.", "r²SCAN can give a metal moments that are too large, or that the real one lacks, and can choose the wrong order."], "values": {"band_gap_eV": 0.0}, "structure": {"cell": {"a": 3.91, "c": 7.801}, "sites": [["Mg", "1a", 0, 0, 0], ["Fe", "1b", 0, 0, 0.5], ["Pt", "1c", 0.5, 0.5, 0], ["Pt", "1d", 0.5, 0.5, 0.5], ["Pt", "4i", 0, 0.5, 0.2563]], "relaxed_in": "r²SCAN", "starting_structure": "a calculated one from the Open Quantum Materials Database"}, "ground_state": {"method": "r²SCAN", "program": "dft", "energy_above_hull_meV_per_atom": 0, "band_gap_eV": 0.0, "band_gap_with_spin_orbit_eV": 0.0, "magnetic_order": "ferromagnetic"}, "notes_on_the_results": {"notes": ["Neither spin has a gap at the Fermi level in HSE06."]}, "run_times": {"this_property": ["HSE06 single point with band energies (8 atoms, 128 k-points, bands at 6 k-points, spin-polarised): 3.1 min on 16 vCPUs (AMD EPYC).", "HSE06 single point, with its SCF unconverged, 2 runs (8 atoms, 128 k-points, spin-polarised): 56 to 92 s each on 16 vCPUs (AMD EPYC).", "Together these used 90 vCPU-minutes."]}}